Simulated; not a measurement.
{"material": "ZnO with Mg on 50% of the cation sites, with the dopants confined to every second basal plane, stress-free", "wanted": "its permittivity, stiffness and piezoelectric constants", "series": ["ZnO with 24 Mg on cation sites, in a cell of 48 formula units, stress-free: the dopants' arrangement changes", "ZnO with n Mg on cation sites, in a cell of 48 formula units, with the dopants confined to every second basal plane, stress-free: the number n changes"], "method": "Plane-wave PAW DFT in our DFT code, at 0 K, in a neutral periodic cell of 48 formula units, Zn24Mg24O48, with a smooth cutoff centred at 570 eV (510 in HSE06). Structures were searched with the learned potential PET-MAD, and relaxed on the forces of r²SCAN+rVV10. The cell's a and c are relaxed, and it keeps its hexagonal shape. Values in r²SCAN, PBEsol, LDA and HSE06 are each relaxed again in that functional, on its own lattice. Gaps are between the last filled and the first empty level on four k-points that include Γ, after a search for lower electronic states. Optical permittivities and Born charges are by perturbation theory, on k-points that our DFT code refines. The ions' harmonic response, the stiffness and the Berry phases are by finite differences on a shifted 2×2×2 k-mesh, and in HSE06 on those four points.", "definitions": "Permittivities are relative and at fixed strain, stiffnesses are at fixed field, and piezoelectric constants are the proper ones. All are those of one domain, with no part from moving walls, hopping defects or a change of phase. Axis 3 is c, from a cation to the anion that it bonds along c, and the tensors are averaged about it. d33f = e33/C33 and e31f = e31 − e33·C13/C33 are a clamped film's, kt² = e33²/(e33² + ε₀·ε33·C33), and the sound speed is the longitudinal one at open circuit. The effective polar frequency is that at which one vibration with all the Born charges' strength would give the ions' part of the permittivity. The shifts are means along axis 3, for a field or a strain along it, and linearity is tested only there. Coordinations are Hoppe's effective ones.", "known_errors": ["Mean errors of r²SCAN+rVV10 against measurements at room temperature, with marks that were set beforehand: undoped wurtzites' stiffness, 5% on 15 values (mark 10%); undoped wurtzites' piezoelectric constants, 17% on 6 values (mark 20%); undoped wurtzites' static permittivity, 8% on 5 values (mark 15%); d33 in wurtzite alloys other than AlScN, 57% on 4 values (mark 30%), which misses; their gain in d33, 37% on 6 changes with doping (mark 50%); wurtzites' optical permittivity, 12% on 11 values (mark 10%) and 37% on 5 changes with doping (mark 50%), which misses.", "For ZnO and its alloys alone, the sizes were off by these amounts: static permittivity +12 to +18% (2 values); constants e +9 to +43% (3 values); constants d +71 to +122% (2 values); stiffness −19 to +14% (5 values); optical permittivity +13 to +20% (7 values).", "Most alloys' measured values are films' or resonators', and laboratories differ by up to about half, so that error may not all be the method's. Strained films, GaN's piezoelectric constants and hosts other than AlN, GaN and ZnO weren't checked against measurements.", "Against denser k-meshes, in three alloys, the semilocal permittivities, stiffnesses and e33 moved by 0.2% at most, and the shears' e by under 2%.", "In 8 polar cells VASP, along our DFT code's patterns of shifts, differed on average by 12.6% in the ions' part of ε33, 1.2% in e33 and 0.3% in C33.", "In 12 nitride alloys, the standard deviation between two or three quasi-random arrangements was 0 to 8% in e33, 1 to 12% in d33f and 0 to 5% in ε33."], "phases": {"wurtzite": {"static_permittivity_33": {"r²SCAN+rVV10": 7.51, "r²SCAN": 7.56, "PBEsol": 8.17, "LDA": 7.77, "HSE06": 7.39}, "static_permittivity_11": {"r²SCAN+rVV10": 6.89, "r²SCAN": 6.97, "PBEsol": 7.59, "LDA": 7.19, "HSE06": 6.74}, "optical_permittivity_33": {"r²SCAN+rVV10": 3.44, "r²SCAN": 3.42, "PBEsol": 3.81, "LDA": 3.74, "HSE06": 3.2}, "optical_permittivity_11": {"r²SCAN+rVV10": 3.47, "r²SCAN": 3.44, "PBEsol": 3.86, "LDA": 3.78, "HSE06": 3.2}, "e33_C_per_m2": {"r²SCAN+rVV10": 1.56, "r²SCAN": 1.49, "PBEsol": 1.51, "LDA": 1.6, "HSE06": 1.42}, "e31_C_per_m2": {"r²SCAN+rVV10": -0.63, "r²SCAN": -0.6, "PBEsol": -0.6, "LDA": -0.64, "HSE06": -0.57}, "e15_C_per_m2": {"r²SCAN+rVV10": -0.46, "r²SCAN": -0.44, "PBEsol": -0.45, "LDA": -0.48, "HSE06": -0.42}, "d33_pm_per_V": {"r²SCAN+rVV10": 17.8, "r²SCAN": 16.0, "PBEsol": 17.7, "LDA": 18.1, "HSE06": 14.2}, "d31_pm_per_V": {"r²SCAN+rVV10": -7.7, "r²SCAN": -6.9, "PBEsol": -7.6, "LDA": -7.8, "HSE06": -6.1}, "d15_pm_per_V": {"r²SCAN+rVV10": -9.8, "r²SCAN": -9.3, "PBEsol": -10.4, "LDA": -10.6, "HSE06": -8.4}, "d33f_pm_per_V": {"r²SCAN+rVV10": 8.72, "r²SCAN": 8.24, "PBEsol": 8.89, "LDA": 8.75, "HSE06": 7.73}, "e31f_C_per_m2": {"r²SCAN+rVV10": -1.56, "r²SCAN": -1.44, "PBEsol": -1.48, "LDA": -1.61, "HSE06": -1.32}, "thickness_coupling_kt2_percent": {"r²SCAN+rVV10": 17.0, "r²SCAN": 15.5, "PBEsol": 15.7, "LDA": 16.9, "HSE06": 14.4}, "C33_GPa": {"r²SCAN+rVV10": 179, "r²SCAN": 181, "PBEsol": 170, "LDA": 182, "HSE06": 184}, "C11_GPa": {"r²SCAN+rVV10": 209, "r²SCAN": 208, "PBEsol": 198, "LDA": 214, "HSE06": 210}, "C12_GPa": {"r²SCAN+rVV10": 120, "r²SCAN": 116, "PBEsol": 112, "LDA": 125, "HSE06": 112}, "C13_GPa": {"r²SCAN+rVV10": 106, "r²SCAN": 102, "PBEsol": 99, "LDA": 110, "HSE06": 98}, "C44_GPa": {"r²SCAN+rVV10": 46, "r²SCAN": 47, "PBEsol": 43, "LDA": 45, "HSE06": 50}, "sound_speed_along_c_km_per_s": {"r²SCAN+rVV10": 7.07, "r²SCAN": 7.07, "PBEsol": 6.87, "LDA": 7.03, "HSE06": 7.1}, "gap_eV": {"r²SCAN+rVV10": 2.29, "r²SCAN": 2.33, "PBEsol": 1.72, "LDA": 1.84, "HSE06": 3.53}, "lattice_constants_A": {"r²SCAN+rVV10": [3.254, 5.109], "r²SCAN": [3.261, 5.13], "PBEsol": [3.265, 5.123], "LDA": [3.225, 5.06], "HSE06": [3.265, 5.141]}, "what_explains_them_in_r²SCAN+rVV10": {"c_over_a": 1.57, "mean_u": 0.387, "least_and_most_buckling_of_a_column_A": [0.58, 0.58], "volume_per_cation_site_A3": 23.43, "density_g_per_cm3": 4.312, "by_element": {"Mg": {"coordination": 4.0, "bond_A": 1.962, "bader_charge_e": 1.73, "born_charge_11_33_e": [1.8, 2.04], "shift_against_O_pm_per_MV_per_cm": 0.27, "shift_against_O_pm_per_percent_of_strain": 1.37}, "Zn": {"coordination": 4.0, "bond_A": 1.975, "bader_charge_e": 1.27, "born_charge_11_33_e": [2.08, 1.91], "shift_against_O_pm_per_MV_per_cm": 0.27, "shift_against_O_pm_per_percent_of_strain": 1.47}, "O": {"coordination": 4.0, "bond_A": 1.969, "bader_charge_e": -1.5, "born_charge_11_33_e": [-1.94, -1.97]}}, "effective_polar_frequency_11_33_per_cm": [454, 430], "ions'_part_of_the_permittivity_33": {"linear": 4.07, "between fields of ±1 MV/cm": 4.07}, "with_the_ions_clamped": {"e33_C_per_m2": -0.36, "C33_GPa": 282}, "ions'_part_of_e33_C_per_m2": {"linear": 1.92, "between strains of ±0.5%": 1.92}}}}, "changes": {"from": "ZnO with Mg on 50% of the cation sites, stress-free", "the wurtzite phase's static permittivity along c": {"r²SCAN+rVV10": -0.25, "r²SCAN": -0.27, "PBEsol": -0.26, "LDA": -0.2, "HSE06": -0.27, "methods_agree_on_the_sign": "yes"}, "the wurtzite phase's e33, in C/m²": {"r²SCAN+rVV10": 0.02, "r²SCAN": 0.01, "PBEsol": 0.03, "LDA": 0.04, "HSE06": 0.01, "methods_agree_on_the_sign": "too close to tell"}, "the wurtzite phase's d33 with its plane clamped, in pm/V": {"r²SCAN+rVV10": 0.22, "r²SCAN": 0.18, "PBEsol": 0.39, "LDA": 0.45, "HSE06": 0.09, "methods_agree_on_the_sign": "yes"}, "the wurtzite phase's thickness coupling kt², in %": {"r²SCAN+rVV10": 1.0, "r²SCAN": 0.8, "PBEsol": 1.3, "LDA": 1.4, "HSE06": 0.7, "methods_agree_on_the_sign": "yes"}, "the wurtzite phase's C33, in GPa": {"r²SCAN+rVV10": -3, "r²SCAN": -2, "PBEsol": -4, "LDA": -6, "HSE06": -1, "methods_agree_on_the_sign": "too close to tell"}}, "r²SCAN+rVV10_structure_of_the_wurtzite_phase": {"cell_A": [[9.763, 0.0, 0.0], [0.0, 11.274, 0.0], [0.0, 0.0, 10.218]], "fractional_positions": {"Mg": "0.0000 0.0000 0.9985; 0.1667 0.2500 0.9985; 0.0000 0.0000 0.4985; 0.1667 0.2500 0.4985; 0.0000 0.5000 0.9985; 0.1667 0.7500 0.9985; 0.0000 0.5000 0.4985; 0.1667 0.7500 0.4985; 0.3333 0.0000 0.9985; 0.5000 0.2500 0.9985; 0.3333 0.0000 0.4985; 0.5000 0.2500 0.4985; 0.3333 0.5000 0.9985; 0.5000 0.7500 0.9985; 0.3333 0.5000 0.4985; 0.5000 0.7500 0.4985; 0.6667 0.0000 0.9985; 0.8333 0.2500 0.9985; 0.6667 0.0000 0.4985; 0.8333 0.2500 0.4985; 0.6667 0.5000 0.9985; 0.8333 0.7500 0.9985; 0.6667 0.5000 0.4985; 0.8333 0.7500 0.4985", "Zn": "0.0000 0.1667 0.2515; 0.1667 0.4167 0.2515; 0.0000 0.1667 0.7515; 0.1667 0.4167 0.7515; 0.0000 0.6667 0.2515; 0.1667 0.9167 0.2515; 0.0000 0.6667 0.7515; 0.1667 0.9167 0.7515; 0.3333 0.1667 0.2515; 0.5000 0.4167 0.2515; 0.3333 0.1667 0.7515; 0.5000 0.4167 0.7515; 0.3333 0.6667 0.2515; 0.5000 0.9167 0.2515; 0.3333 0.6667 0.7515; 0.5000 0.9167 0.7515; 0.6667 0.1667 0.2515; 0.8333 0.4167 0.2515; 0.6667 0.1667 0.7515; 0.8333 0.4167 0.7515; 0.6667 0.6667 0.2515; 0.8333 0.9167 0.2515; 0.6667 0.6667 0.7515; 0.8333 0.9167 0.7515", "O": "0.0000 0.0000 0.1922; 0.1667 0.2500 0.1922; 0.0000 0.1667 0.4449; 0.1667 0.4167 0.4449; 0.0000 0.0000 0.6922; 0.1667 0.2500 0.6922; 0.0000 0.1667 0.9449; 0.1667 0.4167 0.9449; 0.0000 0.5000 0.1922; 0.1667 0.7500 0.1922; 0.0000 0.6667 0.4449; 0.1667 0.9167 0.4449; 0.0000 0.5000 0.6922; 0.1667 0.7500 0.6922; 0.0000 0.6667 0.9449; 0.1667 0.9167 0.9449; 0.3333 0.0000 0.1922; 0.5000 0.2500 0.1922; 0.3333 0.1667 0.4449; 0.5000 0.4167 0.4449; 0.3333 0.0000 0.6922; 0.5000 0.2500 0.6922; 0.3333 0.1667 0.9449; 0.5000 0.4167 0.9449; 0.3333 0.5000 0.1922; 0.5000 0.7500 0.1922; 0.3333 0.6667 0.4449; 0.5000 0.9167 0.4449; 0.3333 0.5000 0.6922; 0.5000 0.7500 0.6922; 0.3333 0.6667 0.9449; 0.5000 0.9167 0.9449; 0.6667 0.0000 0.1922; 0.8333 0.2500 0.1922; 0.6667 0.1667 0.4449; 0.8333 0.4167 0.4449; 0.6667 0.0000 0.6922; 0.8333 0.2500 0.6922; 0.6667 0.1667 0.9449; 0.8333 0.4167 0.9449; 0.6667 0.5000 0.1922; 0.8333 0.7500 0.1922; 0.6667 0.6667 0.4449; 0.8333 0.9167 0.4449; 0.6667 0.5000 0.6922; 0.8333 0.7500 0.6922; 0.6667 0.6667 0.9449; 0.8333 0.9167 0.9449"}}, "run_times": ["one phase's search with PET-MAD, and its r²SCAN+rVV10 relaxations in our DFT code, 2 runs (96 atoms): 83 to 126 s each on 8 vCPUs (AMD EPYC).", "r²SCAN+rVV10 relaxations and responses to fields and strains, for 1 phase, in our DFT code (96 atoms): 2,324 s on 16 vCPUs (AMD EPYC 9R45).", "the phases relaxed again in r²SCAN, in our DFT code, with steps from PET-MAD (96 atoms): 58 s on 8 vCPUs (AMD EPYC).", "r²SCAN relaxations and responses to fields and strains, for 1 phase, in our DFT code (96 atoms): 2,009 s on 16 vCPUs (AMD EPYC).", "the phases relaxed again in PBEsol, in our DFT code, with steps from PET-MAD (96 atoms): 43 s on 8 vCPUs (Intel Xeon).", "PBEsol relaxations and responses to fields and strains, for 1 phase, in our DFT code (96 atoms): 2,550 s on 16 vCPUs (Intel Xeon).", "the phases relaxed again in LDA, in our DFT code, with steps from PET-MAD (96 atoms): 61 s on 8 vCPUs (Intel Xeon).", "LDA relaxations and responses to fields and strains, for 1 phase, in our DFT code (96 atoms): 1,943 s on 16 vCPUs (Intel Xeon).", "HSE06 relaxations and responses to fields and strains, for 1 phase, in our DFT code (96 atoms): 9,762 s on 16 vCPUs (AMD EPYC)."]}